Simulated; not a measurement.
{"formula": "K3InV2Cl9", "space_group": "P-3m1", "property": "relaxed structure and formation energy", "method": {"name": "r²SCAN+U+rVV10 (U = 1 eV on V)", "program": "dft", "known_error": "On oxides and halides with a U in our tests, it missed measured formation enthalpies by 0.03 eV per atom and volumes by 2% on average. Its competing phases and elements may have used any of our builds. Put on one zero, their energies agreed within 0.13 meV per atom in nine of ten, but about one magnetic run in fifty ended in another state."}, "notes": ["A learned potential took the relaxation's first steps, and DFT finished it. No distortion of lower symmetry was looked for, except any that an order of spins or orbitals brings, so the crystal may be unstable against one.", "The hull is built from a list of measured and predicted phases of these elements, in the same method. Most of those were relaxed by a learned potential and then loosely by DFT, which in a few left the potential's cell as it was.", "The energies of the metals with a U, and of O₂, F₂ and Cl₂, each have a shift that is fitted to measured formation enthalpies.", "A label such as K1 counts that element's sites, in the structure's order.", "The formation energy is relative to bcc K, fcc In, V's fitted energy and Cl₂'s fitted energy.", "Our list of phases has no other structure of this formula, so none was compared.", "Its gap is called direct or indirect in the zone of the magnetic cell, which is twice as large as the crystal's primitive cell and folds its bands.", "In our tests on five chlorides and bromides, the gap in r²SCAN with a U was up to 1.5 eV too narrow.", "r²SCAN+U+rVV10 can choose the wrong magnetic order, or give one to a crystal that really has none."], "caution": "Some of these results are doubtful; see the notes after them.", "values": {"formation_energy_eV_per_atom": -1.697, "energy_above_hull_meV_per_atom": 131, "band_gap_eV": 0.12, "gap_is_direct": true, "least_direct_gap_eV": 0.12, "density_g_per_cm3": 2.58, "volume_Å3_per_atom": 27.97, "magnetic_order": "antiferromagnetic", "kind_of_order_is_decided_in_this_method": false, "net_moment_μB_per_formula_unit": 0.0, "dimensions_of_bonding": 3, "is_polar": false, "nearest_neighbours_Å": {"V–Cl": 2.36, "In–Cl": 3.01, "K–Cl": 3.3}, "neighbours": {"K1": "12 Cl (6 at 3.45 and 6 at 3.48 Å) [KCl₁₂ cuboctahedron]", "K2": "9 Cl (3 at 3.30 and 6 at 3.49 Å)", "In": "6 Cl at 3.01 Å", "V": "6 Cl (3 at 2.36 and 3 at 2.50 Å) [VCl₆ octahedron]", "Cl1": "2 V at 2.50 Å (180° apart) and 4 K (2 at 3.30 and 2 at 3.48 Å)", "Cl2": "1 V at 2.36 Å, 1 In at 3.01 Å (V–Cl–In 166°) and 3 K (1 at 3.45 and 2 at 3.49 Å)"}, "lowest_mixture_of_other_formulas": [{"formula": "KVCl3", "space_group": "Pnma", "share_of_atoms": 0.667, "formation_energy_eV_per_atom": -1.897, "structure_is_by_analogy": true}, {"formula": "KInCl3", "space_group": "P-3", "share_of_atoms": 0.333, "formation_energy_eV_per_atom": -1.691, "structure_is_by_analogy": true}], "energy_above_that_mixture_meV_per_atom": 131}, "structure": {"cell": {"a": 6.963, "c": 9.992}, "sites": [["K", "1a", 0, 0, 0], ["K", "2d", "1/3", "2/3", 0.2613], ["In", "1b", 0, 0, 0.5], ["V", "2d", "1/3", "2/3", 0.8504], ["Cl", "3e", 0.5, 0, 0], ["Cl", "6i", 0.1691, 0.8309, 0.7213]], "relaxed_in": "r²SCAN+U+rVV10 (U = 1 eV on V)", "before_relaxation": {"source": "a calculated one from the Alexandria database", "space_group": "P-3m1", "cell": {"a": 7.075, "c": 10.074}, "sites": [["K", "1a", 0, 0, 0], ["K", "2d", "1/3", "2/3", 0.2592], ["In", "1b", 0, 0, 0.5], ["V", "2d", "1/3", "2/3", 0.851], ["Cl", "3e", 0.5, 0, 0], ["Cl", "6i", 0.1721, 0.8279, 0.7215]]}}, "notes_on_the_results": {"notes": ["Through its 6 Cl, In shares corners with 6 V. Through its 6 Cl, V shares corners with 3 In and 3 V (V–Cl–V 180°). That count leaves out K.", "The magnetic order is undecided, since a last start reached a state below the one that is given, and no other orders were tried there.", "Relaxed from bonds that are long and short in turn from ion to ion, which the starting structure's symmetry forbids, the crystal reaches a state with opposed spins that lies 359 meV per V below the state that is given, with a gap of about 0.5 eV. That shifts atoms by up to 1.06 Å, and the gain includes any tilts or other moves that come with it. So it would distort, and the values are the undistorted crystal's.", "In its magnetic order, a distortion strains the crystal by up to 1.1% and shifts atoms by up to 0.07 Å, which is averaged out in the structure that is given. Before that averaging, V has 6 Cl at 2.35 to 2.52 Å.", "Occupations of the d shells' natural orbitals, out of 1 for each spin, with U = 1 eV on V: V, majority 0.99 × 2, 0.58, 0.23, 0.21 and minority 0.18, 0.17, 0.06, 0.05 × 2.", "The electrons with a U may settle in several states, and this is the lowest that a search found in this cell."]}, "run_times": {"relaxation_and_ground_state": ["The learned potential PET-OMat, first guess at the structure, which DFT may not use (15 atoms): 7 s on 4 vCPUs (Intel Xeon).", "r²SCAN+U+rVV10 single point, 6 runs (15 atoms): from 16 s (75 k-points, light settings) to 37 s (24 k-points, spin-polarised) on 4 vCPUs (Intel Xeon), summing to 2.4 min.", "r²SCAN+U+rVV10 single point, 21 runs (spin-polarised): from 7 s (15 atoms, 75 k-points, light settings) to 72 s (30 atoms, 64 k-points) on 16 vCPUs (Intel Xeon), summing to 11 min.", "r²SCAN+U+rVV10 search for the lowest filling of the orbitals, 4 runs (spin-polarised, light settings): from 62 s to 19 min (both of those: 30 atoms, 4 k-points) on 4 vCPUs (Intel Xeon), summing to 28 min.", "r²SCAN+U+rVV10 relaxation, 11 runs (spin-polarised): from 29 s (15 atoms, 108 k-points, 5 steps) to 8.0 min (30 atoms, 144 k-points, 2 steps) on 16 vCPUs (Intel Xeon), summing to 22 min.", "r²SCAN+U+rVV10 single point with band energies, 2 runs (30 atoms, 144 k-points, spin-polarised): 1.8 min (bands at 69 k-points) and 2.4 min (bands at 15 k-points) on 16 vCPUs (Intel Xeon).", "Together these used 12 vCPU-hours."]}}